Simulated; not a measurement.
{"formula": "HfIrGe", "space_group": "Pnma", "property": "Bader charges", "method": {"name": "r²SCAN, with Bader's analysis of the density", "program": "our DFT code", "known_error": "In our tests on over 100 crystals, our DFT code's and VASP's mean charges of an element differed by 0.01 e in the median, and by about 0.3 e at most, in perchlorates, where our DFT code's match a calculation with all the electrons."}, "notes": ["A Bader charge is not an oxidation state: in a salt it's usually smaller, and in an alloy it also counts how the atoms share the space.", "Our own script averages the atoms' charges, and gives any maximum of the density on a bond between two like atoms of a non-metal or metalloid to those atoms.", "Electrons between the atoms, as in an electride, count as an atom's unless the density has a maximum there.", "The values leave out spin–orbit coupling."], "values": {"mean_charges_e": {"Hf": 1.73, "Ir": -1.41, "Ge": -0.32}, "mean_basin_volumes_Å3": {"Hf": 13.3, "Ir": 20.9, "Ge": 15.1}}, "structure": {"cell": {"a": 6.512, "b": 4.022, "c": 7.528}, "sites": [["Hf", "4c", 0.0219, 0.25, 0.1862], ["Ir", "4c", 0.1539, 0.25, 0.5649], ["Ge", "4c", 0.2687, 0.25, 0.8814]], "relaxed_in": "r²SCAN", "starting_structure": "a calculated one from the Materials Project"}, "ground_state": {"method": "r²SCAN", "program": "our DFT code", "energy_above_hull_meV_per_atom": 0, "magnetic_order": "none"}, "notes_on_the_results": {"notes": ["The remaining notes are on the crystal's structure and ground state.", "An estimate puts this formula's other structure higher. It rests on a stored DFT result in our DFT code's r²SCAN."]}, "run_times": {"this_property": ["Our DFT code, r²SCAN single point with Bader charges (12 atoms, 450 k-points): 44 s on 4 vCPUs (AMD EPYC)."]}}